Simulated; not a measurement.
{"formula": "KOsBr6", "space_group": "C2/c", "property": "magnetic ground state among collinear orders", "method": {"name": "r²SCAN+rVV10", "program": "dft", "known_error": "On insulators without a U in our tests, it told rightly whether a magnet has a net moment or is an antiferromagnet in 124 of 135, missed measured ordered moments by 0.4 μB on average, and gave an order to 9 of 22 that really have none. Its competing phases and elements may have used any of our builds. Put on one zero, their energies agreed within 0.13 meV per atom in nine of ten, but about one magnetic run in fifty ended in another state."}, "notes": ["The moments are spins alone, and a site's is that within a sphere whose radius is about 0.4 of its atom's shortest bond. That holds only a third to three quarters of a 4d or 5d ion's spin.", "A label such as Br1 counts that element's sites, in the structure's order.", "The values with spin–orbit coupling rest on a further run, with no atom moved and the spins started along c. All the others leave it out.", "Without a U, the gap in r²SCAN+rVV10 of a compound with moments on an open d shell can be several times too narrow.", "With spin–orbit coupling a gap in r²SCAN+rVV10 is usually too narrow, so it needn't be nearer the real one than the gap without.", "The magnetic orders were compared without spin–orbit coupling, which is strong on Os, and can change which is lowest."], "caution": "Some of these results are doubtful; see the notes after them.", "structure": {"cell": {"a": 10.134, "b": 8.699, "c": 11.292, "beta": 95.31}, "sites": [["K", "4e", 0, 0.5124, 0.25], ["Os", "4c", 0.25, 0.25, 0], ["Br", "8f", 0.0255, 0.1758, 0.9197], ["Br", "8f", 0.1846, 0.4763, 0.5088], ["Br", "8f", 0.1893, 0.2054, 0.2052]], "relaxed_in": "r²SCAN+rVV10", "starting_structure": "a calculated one from the Alexandria database"}, "values": {"magnetic_order": "antiferromagnetic", "kind_of_order_is_decided_in_this_method": true, "net_moment_μB_per_formula_unit": 0.0, "site_moments_μB": {"Os": [1.68, -1.68], "Br1": [0.1, -0.1], "Br2": [0.06, -0.06], "Br3": [0.06, -0.06]}, "with_spin_orbit": {"sizes_of_spin_moments_μB": {"Os": 1.59}}, "without_it_on_the_same_k_points": {"sizes_of_spin_moments_μB": {"Os": 1.68}}, "list_of_orders": [{"order": "the ground state's order (spins opposed in all of the Os–Os pairs at 6.68 Å and all at 7.13 Å)", "energy_meV_per_magnetic_atom": -32}, {"order": "spins opposed in all of the Os–Os pairs at 6.68 Å and half at 7.13 Å", "energy_meV_per_magnetic_atom": -31}, {"order": "spins opposed in all of the Os–Os pairs at 6.68 Å and none at 7.13 Å", "energy_meV_per_magnetic_atom": -29}, {"order": "spins opposed in half of the Os–Os pairs at 6.68 Å and half at 7.13 Å", "energy_meV_per_magnetic_atom": -21}, {"order": "parallel spins", "energy_meV_per_magnetic_atom": 0}]}, "ground_state": {"method": "r²SCAN+rVV10", "program": "dft", "energy_above_hull_meV_per_atom": 0}, "notes_on_the_results": {"notes": ["By their coarse meshes of k-points, the list's energies can be several meV off.", "Spins are opposed in all of the Os–Os pairs at 6.68 Å and in all at 7.13 Å. The spins form alternating (010) layers, 4.3 Å apart. With its spins parallel, the net moment is 3.00 μB per formula unit, which counts the spin outside the spheres too.", "This is the lowest state found from 14 collinear starts. The list's distances and energies, per Os, are from rougher runs with fewer k-points, on the structure relaxed from parallel spins. With the full k-points, and relaxed only where that promised a gain, this state lies 32 meV per Os below parallel spins. Relaxing this order promised next to no gain, so its structure is the one to which the parallel start relaxed. The list leaves out further states, from −15.0 up.", "The ground state's band edges weren't searched for again with spin–orbit coupling, so its gap with that may be too wide."]}}